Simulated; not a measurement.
{"formula": "Ni3PtN", "space_group": "Pm-3m", "property": "magnetocrystalline anisotropy and orbital moments", "method": {"name": "r²SCAN with spin–orbit coupling, by second variation with a local stand-in for r²SCAN's exchange–correlation kernel in the spins' response", "program": "dft", "known_error": "We haven't tested its orbital moments against measurements."}, "notes": ["Orbital moments are means over a site's atoms, within atomic spheres, in second variation, and positive where parallel to the atom's spin.", "The finest k-mesh has 686 points, with 43 empty bands and a smearing of 0.1 eV."], "caution": "The crystal's structure or ground state is in some doubt; see the notes after the results.", "structure": {"cell": {"a": 3.772}, "sites": [["Ni", "3c", 0, 0.5, 0.5], ["Pt", "1a", 0, 0, 0], ["N", "1b", 0.5, 0.5, 0.5]], "relaxed_in": "r²SCAN", "starting_structure": "a calculated one from the Alexandria database"}, "values": {"anisotropy_constant_MJ_per_m3": null, "spin_magnetisation_T": 0.34, "orbital_moments_μB": {"spins along a": {"Ni": 0.019, "Pt": 0.095}}}, "ground_state": {"method": "r²SCAN", "program": "dft", "energy_above_hull_meV_per_atom": 42, "magnetic_order": "ferromagnetic"}, "notes_on_the_results": {"notes": ["Spin–orbit coupling is added to the collinear state by second variation. In r²SCAN the spin moments within atomic spheres are Ni 0.44, Pt 0.29 μB.", "The crystal and its order are cubic, so to second order in the coupling no direction is favoured. The fourth-order constant that is left isn't calculated. In a metal it is usually some hundredths of a MJ/m³, but can be much more where an atom has a large orbital moment.", "The remaining notes are on the crystal's structure and ground state.", "DFT often gives a metal weak moments that the real one lacks, so this one's may not be real."]}, "run_times": {"this_property": ["r²SCAN single point with force-theorem magnetic anisotropy (5 atoms, 686 k-points, spin-polarised): 39 s on 4 vCPUs (Intel Xeon)."]}}